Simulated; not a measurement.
{"formula": "Sc6FeGa2", "space_group": "P-62m", "property": "plasma frequency and Fermi velocity", "method": {"name": "r²SCAN", "program": "The DFT code and BoltzTraP2 26.3.1", "known_error": "In our tests on 28 metals, its plasma frequencies missed the measured ones by 13% in the median and were mostly too high, most of all in the magnets Fe and FeSn, at 1.7 and 2.6 times the measured."}, "notes": ["BoltzTraP2 interpolated the bands from 120 irreducible k-points. The sums over the Fermi surface are at 300 K, without spin–orbit coupling. The plasma frequency is Drude's, unscreened. All electrons are taken to have one mean free path λ, which isn't calculated. Correlations that make electrons heavier are left out.", "These are the figures of the magnetic order that is given, and can change much with that order.", "The remaining notes are on the crystal's structure and ground state.", "r²SCAN puts the magnetic metals Cr, Fe and Co too low in energy beside many of their compounds, so one that has been made can seem unstable, most of all where that element is among its competing phases.", "r²SCAN can give a metal moments that are too large, or that the real one lacks, and can choose the wrong order."], "structure": {"cell": {"a": 7.707, "c": 3.607}, "sites": [["Sc", "3f", 0.4027, 0, 0], ["Sc", "3g", 0.7542, 0, 0.5], ["Fe", "1a", 0, 0, 0], ["Ga", "2d", "1/3", "2/3", 0.5]], "relaxed_in": "r²SCAN", "starting_structure": "a calculated one from the Alexandria database"}, "values": {"plasma_frequency_eV": 2.48, "rms_fermi_velocity_1e5_m_per_s": 2.97, "resistivity_times_mean_free_path_1e-16_ohm_m2": 26.9, "lowest_plasma_frequency_eV": 1.24, "highest_plasma_frequency_eV": 3.93, "resistivity_times_mean_free_path_along_best_axis_1e-16_ohm_m2": 11.9, "resistivity_times_mean_free_path_along_worst_axis_1e-16_ohm_m2": 72.7, "spin_polarisation_of_current_percent": -13}, "ground_state": {"method": "r²SCAN", "program": "dft", "energy_above_hull_meV_per_atom": 40, "magnetic_order": "ferrimagnetic"}, "notes_on_the_results": {"notes": ["The plasma frequency is 1.24 eV in the ab plane and 3.93 along c, with a root mean square of 2.48.", "The resistivity times λ is 72.7 × 10⁻¹⁶ Ω m² in the ab plane and 11.9 along c, with a harmonic mean of 26.9.", "The mean plasma frequency is 1.64 eV for the majority spin and 1.87 eV for the minority spin, which add in squares. In these sums the two spins have 0.39 and 0.16 states per eV and atom, with root-mean-square velocities of 2.32 and 4.16 × 10⁵ m/s. With one relaxation time, the current's spin polarisation is 13%, in favour of the minority spin."]}, "run_times": {"this_property": ["r²SCAN single point with band energies, 3 runs (9 atoms, 686 k-points, spin-polarised): from 16 s (bands at 49 k-points) to 48 s (bands at 320 k-points) on 16 vCPUs (AMD EPYC), summing to 97 s.", "BoltzTraP2, band interpolation and Boltzmann transport, 2 runs (9 atoms): 4 s (16 bands, 120 irreducible k-points) and 5 s (14 bands, 49 irreducible k-points) on 4 vCPUs (AMD EPYC).", "Together these used 26 vCPU-minutes."]}}